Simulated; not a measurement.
{"formula": "La2WO6", "space_group": "Pmn2_1", "property": "point defect", "of": {"defect": "Nb on W's site", "site": ["W", "4b", 0.1682, 0.7299, 0.989]}, "method": {"name": "r²SCAN supercell at one k-point, searched from several starting structures in PBEsol, relaxed in VASP, given its energies by single points in our DFT code, corrected for its size, and set against HSE06's band edges", "program": "VASP 6.6.1 for the supercells' structures, with our DFT code for their energies, our DFT code for the band edges and the permittivity, and pydefect 0.10.1 for the correction", "known_error": "Twenty-four acceptors' levels were 0.26 eV from measured ones on average, and mostly too deep, and localised holes were up to 0.8 eV too deep; formation energies were 0.5 eV off for Schottky and Frenkel pairs, nearly all in halides, and a like calculation of neutral oxygen vacancies was 0.8 eV off. All those tests but the oxygen vacancies' had VASP's energies for the supercells, and not our DFT code's. The cells weren't relaxed again in our DFT code, which would usually change the energies only slightly."}, "notes": ["Where Nb has a partly filled d or f shell, its levels are less sure, since r²SCAN misplaces such a shell.", "This Nb has no valence electron left to give once the defect's charge is −1, so at +1 the further holes are on the host's atoms, some of which may have formed a new bond. Only the nearest neighbours are listed, so longer bonds may be left out. In such a compound of W, HSE06's gap may be too wide as well as too narrow, and the levels' depths err with it. The edges' error also passes into the formation energies of charged states, and of those with a shallow or localised carrier.", "The remaining notes are on the crystal's structure and ground state.", "A real form can lie above another if it is made at high pressure or temperature. DFT can also misrank two forms, as r²SCAN puts rutile above anatase, and hcp Co above bcc.", "In a wide-gap oxide of Ti, V, Nb, Ta, Mo or W, the gap in r²SCAN is typically 0 to 15% below the measured edge of absorption, by our tests."], "caution": "Some of these results are doubtful; see the notes after them.", "structure": {"cell": {"a": 16.578, "b": 8.89, "c": 5.529}, "sites": [["La", "2a", 0, 0.0371, 0], ["La", "2a", 0, 0.7106, 0.4158], ["La", "4b", 0.1598, 0.0059, 0.5065], ["La", "4b", 0.1811, 0.3411, 0.0371], ["W", "2a", 0, 0.2492, 0.5205], ["W", "4b", 0.1682, 0.7299, 0.989], ["O", "2a", 0, 0.0077, 0.5414], ["O", "2a", 0, 0.4482, 0.5373], ["O", "4b", 0.0794, 0.2117, 0.2743], ["O", "4b", 0.0837, 0.2139, 0.7565], ["O", "4b", 0.0957, 0.874, 0.17], ["O", "4b", 0.0996, 0.7709, 0.7283], ["O", "4b", 0.1108, 0.5828, 0.1494], ["O", "4b", 0.2296, 0.572, 0.8593], ["O", "4b", 0.2416, 0.798, 0.231], ["O", "4b", 0.2449, 0.8608, 0.7701]], "relaxed_in": "r²SCAN", "starting_structure": "a measured one from the Crystallography Open Database"}, "values": {"host_band_gap_eV": 4.34, "stable_charges": [1, 0, -1], "further_charges_may_be_stable": true, "transition_levels": [{"charges": "+1/0", "above_valence_band_eV": null, "below_conduction_band_eV": null}, {"charges": "0/-1", "above_valence_band_eV": null, "below_conduction_band_eV": null}], "formation_energy_with_fermi_level_at_valence_band_top_eV": {"+1": null, "0": null, "-1": 2.47}, "formation_energy_with_fermi_level_in_mid_gap_eV": 0.3, "growth_for_these_energies": {"favours_the_defect": "most", "chemical_potentials_from_elements_at_0_K_eV": {"Nb": -8.39, "W": -7.29}, "in_equilibrium_with": ["O₂ gas at 1000 K and 1 bar", "solid LaNbO₄ from the Materials Project", "solid La₃NbO₇ from the Materials Project"]}, "unpaired_electrons": {"+1": null, "0": 1, "-1": 0}}, "ground_state": {"method": "r²SCAN", "program": "our DFT code", "energy_above_hull_meV_per_atom": 7, "magnetic_order": "none"}, "notes_on_the_results": {"notes": ["Charges from +3 to −1 were calculated, in a supercell of 108 atoms whose images lie 10.5 Å apart. There, at one mean-value k-point, away from Γ, VASP relaxed 14 defect structures with PBEsol, and then, with r²SCAN, the best at each charge that the defect held. A relaxation stops, often at its first step in the second functional, once it is predicted to gain under 4 meV more in the first or 8 meV in the second, and that gain is counted. One that runs out of steps may have up to 50 meV left. The size correction (after Kumagai and Oba) uses a static permittivity of 18 to 25 by axis. Of two sites it is on the one that is lowest at a charge of −1, by 0.09 eV in PBEsol. Its other charges were started only there, and on another site its levels may differ.", "Aligned by the mean electrostatic potential, HSE06's valence-band top lies 0.70 eV below r²SCAN's, and its conduction-band bottom 0.43 eV above r²SCAN's, whose gap is 3.21 eV with the supercell's settings. These values leave out spin–orbit coupling, which narrows the ground state's gap by 0.04 eV. Unless it is said below, a deep level stays put while those edges move, so its depth changes by that edge's shift.", "The formation energies and levels are from single points in our DFT code with r²SCAN, at the same k-point, on the structures that VASP relaxed: the perfect cell's and the defect's at charges of +3, +2, +1 and −1, and also as the trapped hole distorts it. The elements' energies are our DFT code's too, as the chemical potentials are. The structures, the spins, the orbitals that decide which states count and the relaxation that follows a capture are VASP's. So are r²SCAN's own gap and band edges above, and the energy by which the perfect crystal traps a carrier, which therefore compares only roughly with the energies here.", "At a charge of −1, it has 6 O at 1.92 to 2.20 Å, where W had 6 O at 1.84 to 2.11 Å. At a charge of +1, it has 6 O at 1.94 to 2.04 Å, where W had 6 O at 1.84 to 2.11 Å, and lies 0.3 Å off the site, and 2 O atoms have moved 0.6 to 0.8 Å off their sites. At a charge of 0 the defect has the localised hole. 67% of its orbital is on one O, with 16% in all on two more O nearby. The first O's bond to Nb, of 1.96 Å, lengthens by 0.16 Å, and its 3 bonds to La, of 2.37 to 3.17 Å, lengthen by between 0.08 and 0.25 Å.", "The following capture's numbers are only for information, and aren't settled, since the energy of one of its two charges isn't. At a charge of 0 the defect can capture an electron from the conduction-band bottom, which frees 3.42 eV. The atoms then move, by 3.8 amu^½ Å in mass-weighted distance, and give 1.14 eV to phonons, so the emission peaks at 2.28 eV. Of that relaxation, 0.27 eV is the correction for the cell's size, mostly for the ions' polarisation beyond it. The motion and its forces are only those within the cell. By the forces that set off that motion, the phonons' mean energy is 48 meV, and so the Huang–Rhys factor is 24. That makes the band 0.55 eV wide at half its height in the cold, and 0.65 eV at 300 K. The two states' parabolas cross 1.1 eV up, which is the classical barrier to capture without light. Any error in HSE06's gap passes into these energies.", "A state at a charge of +2 isn't counted, since this method can't put a further, loosely held hole on the same footing as the trapped first one.", "A hole traps itself beside it by 0.91 eV, and in the perfect crystal by 0.93 eV, both by VASP, so the defect hardly binds it, and the energy and levels at a charge of 0 aren't counted.", "These numbers aren't settled, and are only for information. With the Fermi level at the valence-band top, the formation energy came out at 1.55 eV at a charge of 0. A localised carrier's energy is from an orbital of the distorted cell without it, and moves with its band edge from r²SCAN to HSE06.", "O₂ is taken as no richer than at 1000 K and 1 bar, and all else is at 0 K. With the Fermi level less than 1.87 eV below the conduction-band bottom its energy is below zero, so it would form until it had pushed the Fermi level back.", "With two or more holes, this defect may have a lower structure than the search found, since two O atoms can then bond, and not every pair was tried. So the values that this is likeliest to change aren't given, and the others are for the structures that were found.", "The remaining notes are on the crystal's structure and ground state.", "The crystal lies 7 meV per atom above another structure of this formula, one from the Materials Project in space group P2_12_12_1."]}, "run_times": {"this_property": ["Our DFT code, r²SCAN single point, 7 runs: from 40 s (108 atoms, 1 k-point, charged cell) to 6.3 min (108 atoms, 1 k-point, spin-polarised, charged cell) on 4 vCPUs, summing to 14 min.", "Our DFT code, HSE06 single point with band energies (54 atoms, 8 k-points, bands at 2 k-points): 6.3 min on 32 vCPUs (AMD EPYC).", "Our DFT code, r²SCAN single point with band energies (54 atoms, 30 k-points, bands at 4 k-points): 30 s on 16 vCPUs (AMD EPYC).", "Our DFT code, r²SCAN single point with band energies (54 atoms, 30 k-points, bands at 12 k-points): 2.1 min on 4 vCPUs (Intel Xeon).", "Our DFT code, r²SCAN DFPT Γ-point phonons, permittivity and Born charges with their ground state (54 atoms, 12 k-points, further k-points of its own for the field's response): 8.0 min on 16 vCPUs (AMD EPYC).", "pydefect, finite-size charge corrections, 27 runs: 2 to 7 s each on 4 vCPUs (AMD EPYC), summing to 89 s.", "Its runs, timed or not, include those on the perfect crystal, and any on an element, but not those behind its hull of competing phases."]}}